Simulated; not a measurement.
{"what": "Decomposition of W(C6H6)2 in the gas", "formula": "WC12H12", "abbreviations": {"C6H6": "benzene, C6H6"}, "about": "The first step by which one uncharged molecule falls into two, in the gas, which competes with atomic layer deposition. Routes of several steps, chains of radicals, reactions between molecules and those on surfaces weren't searched, and any of them can be far faster. The molecule is a precursor, a co-reactant or a possible by-product of a cycle that deposits a conductor, and may never have been made. Formulas show which atoms are joined, and no multiple bonds.", "method": {"program": "Our DFT code, in Gaussian basis sets, with all electrons and scalar relativity (X2C), but for the values that are marked as in plane waves.", "search": "The learned potential OrbMol-v2 searched each species' shapes, conformers and spins. It also ranked the breaking of every bond outside a ring, and the usual eliminations, in which an atom or group moves through a ring of up to six to another that then leaves. It sought the saddles of up to six with low products. DFT followed the loss of each ligand from a metal, and what the potential found likeliest of the rest. Retro-ene steps, those that break two bonds of a ring, and most within one alkyl group weren't searched.", "structures": "The lowest few forms of each low spin, and the saddles, were relaxed in PBE0-D3(BJ), which also gave the harmonic vibrations. That used x2c-TZVPPall on C and H, and the energies' basis on other atoms.", "energies": "Single points on those structures, each with a search for lower electronic states, in x2c-TZVPPall (quadruple zeta from K on) with added diffuse functions, and with no counterpoise correction. Open shells are unrestricted, and so is a singlet where that lowers it. Each species has the spin that is lowest in ωB97M-V, which is the main method, and a saddle has the molecule's. ωB97M(2) is a double hybrid, which can fail badly for a partly filled d shell.", "CCSD(T)": "On restricted Hartree–Fock orbitals, in x2c-TZVPPall, plus MP2's change on going to x2c-QZVPPall with added diffuse functions. Hf to Hg instead have cc-pwCVTZ-PP and cc-pwCVQZ-PP, with core potentials. The valence is correlated, with any shells just under it. It isn't extrapolated to a complete basis.", "ωB97M-V in PySCF": "A repeat in a second code, PySCF, on the same structures, in def2-TZVPPD, which has core potentials beyond Kr and otherwise no relativity.", "plane_waves": "Four functionals that are used on metals' surfaces are shown for comparison, and enter no rate. They are PAW single points on the same structures and spins, with 10 Å or more between periodic images, and cutoffs centred on 510 or 570 eV. RPBE has no dispersion, and optB88-vdW is close kin to rev-vdW-DF2, so their agreement shows little.", "thermal_terms": "An ideal gas of rigid rotors with unscaled harmonic vibrations, in one conformer. The entropy of modes under about 100 cm⁻¹ is damped by Grimme's formula. All the methods share these terms, and the spin–orbit shift.", "charges_and_bond_orders": "Intrinsic charges come from our DFT code's own form of intrinsic atomic orbitals, and bond orders are Wiberg–Mayer indices in similar orbitals.", "rates": "A channel with a saddle has transition-state theory's rate, with no tunnelling. One without is a rough ceiling, as no path was calculated: the equilibrium constant, times the rate at which its products would rejoin at every collision of hard spheres 5 Å across. That ceiling and kT/h cap every channel. A barrier to rejoining, a change of spin or the need to line up can make the real rate lower by powers of ten. Each is then slowed to 100 Pa of N2 by Lindemann and Hinshelwood's formula, with strong collisions and harmonic states. They're forward rates alone, and an error of 10 kJ/mol changes one 8-fold at 300 °C. The shared entropies' error can be tenfold too, and isn't in the spread."}, "check_against_measurements": "On 25 measured binding enthalpies of neutral ligands (mostly CO on transition metals, and amines and ethers on group 13), ωB97M-V is off by a mean of 13 kJ/mol (12%), and misses the marks that were set beforehand. On 36 measured main-group bond enthalpies (nearly all to H, halogens or alkyls, and none of them to Ga or In), ωB97M-V is off by a mean of 10 kJ/mol (3.1%), and passes the marks that were set beforehand. Those had too few cases like this molecule's fastest channel to check it. Against 5 measured rates of silanes' and aluminium alkyls' eliminations at high pressure, the rates were off by a mean factor of 18.1 in ωB97M-V, 19.8 in PBE0-D3(BJ) and 86.0 in r²SCAN-D4. As free-energy barriers, in ωB97M-V, 8 differences between them of over 0.2 eV (0.68 on average) were 29% off, and 100% had the right sign. So ωB97M-V missed our pass mark (tenfold, with differences under 50% off and 85% right in sign). No transition metal's rate was checked, nor the slowing at low pressure.", "searched": {"starts_of_the_molecule": 50, "channels_ranked_by_the_learned_potential": 2, "saddles_sought": 0, "saddles_that_it_found": 0}, "doubts": ["Some of these results are doubtful; see the notes after them."], "channels": [{"reaction": "W(C6H6)2 → W(C6H6) + C6H6", "how": "a ligand leaves the metal", "products_less_the_molecule": {"enthalpy_at_298_K_kJ_per_mol": {"ωB97M-V": 388.7, "PBE0-D3(BJ)": 387.9, "r²SCAN-D4": 385.3, "ωB97M(2)": 427.0, "CCSD(T)": 402.1, "ωB97M-V in PySCF": 376.6}, "agreement": "They agree on its sign, and span 50 kJ/mol, or 13% of ωB97M-V's.", "the_same_in_plane_waves": {"rev-vdW-DF2": 390.3, "r²SCAN+rVV10": 391.4, "optB88-vdW": 378.8, "RPBE": 314.1}, "spin–orbit_shift_within_those_kJ_per_mol (self-consistent two-component PBE0's)": -4.6, "PBE0-D3(BJ)_entropy_at_298_K_and_1_bar_J_per_mol_K": 195}, "spin": "Reaching the products' lowest spins needs a change of spin, whose crossing wasn't calculated.", "ceiling_on_the_forward_rate_at_300_°C": {"log10_per_s_in_100_Pa_of_N2": {"ωB97M-V": -15.5, "PBE0-D3(BJ)": -15.4, "r²SCAN-D4": -15.1, "ωB97M(2)": -18.9, "CCSD(T)": -16.7}, "in_ωB97M-V": {"at_high_pressure": {"log10_per_s": -15.5, "Arrhenius_energy_kJ_per_mol": 386, "log10_of_the_prefactor_per_s": 19.8}, "log10_of_the_share_of_10_Pa_of_this_reactant_that_this_step_alone_would_split_at_equilibrium": -10.6}}}, {"reaction": "W(C6H6)2 → W(cyclo[CCHCHCHCHCH])(C6H6) + H", "how": "a covalent bond breaks", "products_less_the_molecule": {"enthalpy_at_298_K_kJ_per_mol": {"ωB97M-V": 400.3, "PBE0-D3(BJ)": 395.4, "r²SCAN-D4": 387.4, "ωB97M(2)": 412.4, "ωB97M-V in PySCF": 400.8}, "agreement": "They agree on its sign, and span 25 kJ/mol, or 6% of ωB97M-V's.", "the_same_in_plane_waves": {"rev-vdW-DF2": 392.3, "r²SCAN+rVV10": 386.9, "optB88-vdW": 389.7, "RPBE": 367.1}, "spin–orbit_shift_within_those_kJ_per_mol (self-consistent two-component PBE0's)": 0.4, "PBE0-D3(BJ)_entropy_at_298_K_and_1_bar_J_per_mol_K": 141}, "ceiling_on_the_forward_rate_at_300_°C": {"log10_per_s_in_100_Pa_of_N2": {"ωB97M-V": -18.5, "PBE0-D3(BJ)": -18.0, "r²SCAN-D4": -17.3, "ωB97M(2)": -19.6}, "in_ωB97M-V": {"at_high_pressure": {"log10_per_s": -18.5, "Arrhenius_energy_kJ_per_mol": 401, "log10_of_the_prefactor_per_s": 18.1}, "log10_of_the_share_of_10_Pa_of_this_reactant_that_this_step_alone_would_split_at_equilibrium": -12.5}}}], "these_channels_together": {"conditions": "10 Pa of the vapour in 100 Pa of N2. In ωB97M-V at 300 °C the fastest is W(C6H6)2 → W(C6H6) + C6H6, which has only a ceiling. It's for single molecules, with no oligomer counted.", "fastest_of_them_at_300_°C": "the same in every method", "log10_of_the_ceiling_on_the_forward_rate_per_s": {"100 °C": {"ωB97M-V": -34.4, "PBE0-D3(BJ)": -34.3, "r²SCAN-D4": -33.9, "ωB97M(2)": -39.4}, "200 °C": {"ωB97M-V": -22.9, "PBE0-D3(BJ)": -22.8, "r²SCAN-D4": -22.5, "ωB97M(2)": -27.0}, "300 °C": {"ωB97M-V": -15.5, "PBE0-D3(BJ)": -15.4, "r²SCAN-D4": -15.1, "ωB97M(2)": -18.9}, "400 °C": {"ωB97M-V": -10.2, "PBE0-D3(BJ)": -10.2, "r²SCAN-D4": -10.0, "ωB97M(2)": -13.1}}, "spread_across_methods_in_powers_of_ten": {"100 °C": 5.5, "200 °C": 4.5, "300 °C": 3.7, "400 °C": 3.2}, "°C_at_which_the_ceiling_on_the_forward_rate_reaches_0.01_per_s": {"ωB97M-V": 660, "PBE0-D3(BJ)": 655, "r²SCAN-D4": 650, "ωB97M(2)": 750}, "°C_at_which_W(C6H6)2 → W(C6H6) + C6H6_alone_would_split_1%_of_10_Pa_of_its_reactant_at_equilibrium": {"ωB97M-V": "over 800", "PBE0-D3(BJ)": "over 800", "r²SCAN-D4": "over 800", "ωB97M(2)": "over 800", "CCSD(T)": "over 800"}}, "species": [{"species": "W(C6H6)2", "spin_in_ωB97M-V": "singlet", "spins_relaxed_in_DFT": ["singlet", "triplet"], "in_PBE0-D3(BJ)": {"ligands": [{"ligand": "C6H6", "count": 2, "distances_Å": {"W–C": [2.266, 2.266, 2.266, 2.266, 2.267, 2.267]}, "summed_bond_order": 2.1, "intrinsic_charge_e": -0.18}], "centre's_charge_e": {"intrinsic": 0.37, "Bader": 1.09}, "dipole_moment_D": 0.01, "highest_filled_level_eV": -3.87, "orbital_gap_eV": 3.2, "zero_point_energy_kJ_per_mol": 533.7, "entropy_at_298_K_J_per_mol_K": 396, "atoms_Å": "W 0.000 0.000 0.000; C 0.321 -0.059 -2.242; H 1.140 0.374 -2.802; C 0.423 -1.380 -1.747; H 1.320 -1.958 -1.928; C -0.636 -1.936 -0.992; H -0.549 -2.940 -0.595; C -1.798 -1.172 -0.732; H -2.600 -1.590 -0.137; C -1.900 0.150 -1.227; H -2.780 0.742 -1.011; C -0.841 0.706 -1.982; H -0.911 1.724 -2.344; C -0.541 0.727 2.077; H -1.530 0.804 2.510; C 0.197 -0.472 2.207; H -0.226 -1.313 2.742; C 1.478 -0.583 1.616; H 2.035 -1.507 1.699; C 2.020 0.507 0.894; H 2.991 0.416 0.425; C 1.281 1.706 0.763; H 1.687 2.532 0.193; C 0.000 1.817 1.354; H -0.574 2.727 1.236"}}, {"species": "W(C6H6)", "spin_in_ωB97M-V": "triplet", "spins_relaxed_in_DFT": ["singlet", "triplet", "quintet", "septet"], "other_low_spins'_electronic_energies_over_it_kJ_per_mol": {"broken-symmetry singlet": {"ωB97M-V": 6.8, "PBE0-D3(BJ)": 12.0, "r²SCAN-D4": 7.5, "ωB97M(2)": 15.3}}, "in_PBE0-D3(BJ)": {"ligands": [{"ligand": "C6H6", "count": 1, "distances_Å": {"W–C": [2.179, 2.179, 2.179, 2.179, 2.179, 2.179]}, "summed_bond_order": 3.48, "intrinsic_charge_e": -0.35}], "centre's_charge_e": {"intrinsic": 0.35, "Bader": 0.71}, "atoms_Å": "W 0.000 0.000 0.000; C -1.251 1.698 -0.548; H -1.593 1.929 -1.547; C 0.017 2.177 -0.105; H 0.631 2.768 -0.769; C 0.530 1.766 1.160; H 1.533 2.047 1.450; C -0.224 0.878 1.982; H 0.209 0.490 2.893; C -1.491 0.400 1.538; H -2.015 -0.350 2.114; C -2.004 0.809 0.273; H -2.915 0.368 -0.107"}}, {"species": "C6H6", "spin_in_ωB97M-V": "singlet", "in_PBE0-D3(BJ)": {"bond_lengths_Å": {"C–H": [1.08], "C–C": [1.39]}, "atoms_Å": "C 0.000 0.000 0.000; H -0.097 1.039 -0.291; C 0.476 -0.326 1.262; H 0.750 0.459 1.957; C 0.600 -1.657 1.634; H 0.972 -1.911 2.620; C 0.249 -2.661 0.744; H 0.346 -3.701 1.035; C -0.227 -2.336 -0.518; H -0.501 -3.120 -1.212; C -0.351 -1.005 -0.890; H -0.722 -0.750 -1.875"}}, {"species": "W(cyclo[CCHCHCHCHCH])(C6H6)", "spin_in_ωB97M-V": "doublet", "spins_relaxed_in_DFT": ["doublet"], "in_PBE0-D3(BJ)": {"ligands": [{"ligand": "C6H6", "count": 1, "distances_Å": {"W–C": [2.246, 2.249, 2.249, 2.249, 2.25, 2.252]}, "summed_bond_order": 2.3, "intrinsic_charge_e": -0.18}, {"ligand": "cyclo[CCHCHCHCHCH]", "count": 1, "distances_Å": {"W–C": [2.223, 2.239, 2.24, 2.276, 2.277, 2.278]}, "summed_bond_order": 2.41, "intrinsic_charge_e": -0.51}], "centre's_charge_e": {"intrinsic": 0.7, "Bader": 1.37}, "atoms_Å": "W 0.000 0.000 0.000; C 2.219 0.342 0.070; H 2.874 0.556 -0.763; C 1.963 -1.006 0.442; H 2.429 -1.816 -0.102; C 1.067 -1.286 1.506; H 0.835 -2.311 1.761; C 0.432 -0.224 2.199; H -0.302 -0.441 2.961; C 0.686 1.121 1.826; H 0.165 1.926 2.324; C 1.581 1.406 0.762; H 1.755 2.430 0.461; C -2.195 -0.349 0.005; C -1.967 0.987 -0.421; H -2.411 1.814 0.123; C -1.111 1.285 -1.517; H -0.893 2.306 -1.809; C -0.489 0.218 -2.212; H 0.208 0.435 -3.012; C -0.728 -1.129 -1.839; H -0.223 -1.925 -2.374; C -1.587 -1.396 -0.738; H -1.737 -2.430 -0.443"}}, {"species": "H", "spin_in_ωB97M-V": "doublet"}], "relaxed_again_in_plane_waves": {"method": "From the same search, relaxed in rev-vdW-DF2 with the spin held, and with vibrations by finite differences. Its entropy is harmonic, at 1 bar, with softer modes raised to 50 cm⁻¹.", "species": [{"species": "W(C6H6)2", "in_rev-vdW-DF2": {"spin": "singlet", "entropy_at_298_K_J_per_mol_K": 412, "wavenumbers_cm⁻¹_(imaginary_as_negative)": "38 106 106 276 276 286 337 358 358 383 384 448 448 589 589 595 605 618 618 774 774 781 783 828 828 855 855 885 889 896 896 960 963 981 982 982 985 985 989 1098 1098 1118 1118 1120 1122 1306 1306 1377 1391 1409 1409 1412 1412 1428 1428 1493 1493 3055 3055 3060 3060 3060 3060 3065 3066 3067 3068 3068 3072"}}]}, "notes_on_the_results": {"doubts": ["The fastest channel, W(C6H6)2 → W(C6H6) + C6H6, needs a change of spin, so its real rate may be lower by many powers of ten.", "The energy of W(C6H6)2 → W(C6H6) + C6H6 by ωB97M(2) lies 38 kJ/mol outside the other functionals' 394 to 397 (all electronic). Either side may be wrong.", "In ωB97M-V the broken-symmetry singlet of W(C6H6) is only 7 kJ/mol higher, which is too little to be sure of its spin."]}, "run_times": ["search over shapes, conformers and spins, with the learned potential OrbMol-v2 (25 atoms): 191 s on 16 vCPUs (AMD EPYC).", "rev-vdW-DF2 relaxations and vibrations in plane waves, in our DFT code, 2 runs (25 atoms): 928 to 4,996 s each on 16 vCPUs (AMD EPYC, Intel Xeon).", "single points in four functionals in plane waves, in our DFT code, 3 runs (24 to 25 atoms): 101 to 141 s each on 16 vCPUs (AMD EPYC).", "PBE0-D3(BJ) relaxations and vibrations, in our DFT code, 2 runs (24 to 25 atoms): 413 to 770 s each on 16 vCPUs (AMD EPYC).", "single points in four functionals, with PBE0's charges and bond orders, in our DFT code, 2 runs (24 to 25 atoms): 502 to 855 s each on 16 vCPUs (AMD EPYC).", "survey of the ways to fall apart, with the learned potential OrbMol-v2 (25 atoms): 46 s on 16 vCPUs (AMD EPYC).", "PBE0 single points without and with spin–orbit coupling, in our DFT code, 2 runs (24 to 25 atoms): 46 to 211 s each on 8 vCPUs (AMD EPYC).", "CCSD(T) in a triple-zeta basis, and MP2 in a quadruple-zeta one, in our DFT code (25 atoms): 61 s on one H200.", "search over shapes, conformers and spins, with the learned potential OrbMol-v2, 3 runs (12 to 24 atoms): 27 to 180 s each on 4 vCPUs (AMD EPYC).", "PBE0-D3(BJ) relaxations and vibrations, in our DFT code (13 atoms): 1,146 s on 8 vCPUs (AMD EPYC).", "single points in four functionals, with PBE0's charges and bond orders, in our DFT code, 2 runs (13 atoms): 384 to 546 s each on 8 vCPUs (AMD EPYC).", "PBE0 single points without and with spin–orbit coupling, in our DFT code, 3 runs (1 to 13 atoms): 4 to 263 s each on 4 vCPUs (AMD EPYC).", "CCSD(T) in a triple-zeta basis, and MP2 in a quadruple-zeta one, in our DFT code, 2 runs (12 to 13 atoms): 22 to 1,810 s each on 16 vCPUs (AMD EPYC).", "single points in four functionals in plane waves, in our DFT code, 3 runs (1 to 13 atoms): 71 to 195 s each on 8 vCPUs (AMD EPYC).", "PBE0-D3(BJ) relaxations and vibrations, in our DFT code, 2 runs (1 to 12 atoms): 3 to 21 s each on 4 vCPUs (AMD EPYC).", "single points in four functionals, with PBE0's charges and bond orders, in our DFT code, 2 runs (1 to 12 atoms): 4 to 38 s each on 4 vCPUs (AMD EPYC).", "CCSD(T) in a triple-zeta basis, and MP2 in a quadruple-zeta one, in our DFT code (1 atoms): 2 s on 4 vCPUs (AMD EPYC)."]}